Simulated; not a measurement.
{"formula": "Ca3MnFe2O8", "space_group": "P2_1", "property": "refractive index and optical absorption", "method": {"name": "r²SCAN+U by independent particles, moved to HSE06's gap, without excitons, local fields, phonons or spin–orbit coupling", "program": "dft", "known_error": "We have no test on magnets, and in our tests on 54 other crystals with direct gaps over 1.2 eV, it missed the refractive index measured below the gap by 3% on average."}, "notes": ["In a magnet one shift for all transitions is crude, and those within an ion's own shell, which colour many such crystals, are missing.", "The onsets share the error of HSE06's gap. In our tests on 44 magnetic insulators of 3d metals, HSE06 missed the measured gap, mostly an edge of absorption, by 0.7 eV on average, and was usually too wide.", "The remaining notes are on the crystal's structure and ground state.", "In our tests on oxides, the gap in r²SCAN with a U missed measured ones by 0.5 eV on average, and was about as often too wide as too narrow.", "r²SCAN+U can choose the wrong magnetic order, or give one to a crystal that really has none."], "structure": {"cell": {"a": 5.489, "b": 5.374, "c": 11.067, "beta": 90.14}, "sites": [["Ca", "2a", 0.2247, -0.0018, 0.1914], ["Ca", "2a", 0.2244, 0, 0.8079], ["Ca", "2a", 0.2355, 0.0407, 0.5001], ["Mn", "2a", 0.2595, 0.5189, 0.6691], ["Fe", "2a", 0.2594, 0.5187, 0.3328], ["Fe", "2a", 0.3166, 0.4618, 0.9985], ["O", "2a", 0.0031, 0.7857, 0.3516], ["O", "2a", 0.0208, 0.7766, 0.6473], ["O", "2a", 0.1792, 0.5439, 0.1452], ["O", "2a", 0.1818, 0.5413, 0.8486], ["O", "2a", 0.329, 0.5089, 0.5053], ["O", "2a", 0.3688, 0.1107, 0.0002], ["O", "2a", 0.4797, 0.2594, 0.6999], ["O", "2a", 0.4882, 0.2487, 0.301]], "relaxed_in": "r²SCAN+U (U = 1.7 eV on Mn and 2.5 eV on Fe)", "starting_structure": "a guess, made by putting other elements into another crystal's structure, and relaxing or resizing it with learned potentials"}, "values": {"refractive_index_at_long_wavelengths": 2.22, "electronic_permittivity": 4.93, "refractive_index_at_589_nm": 2.36, "refractive_index_at_589_nm_by_polarisation": {"along b": 2.35, "at 36° from a": 2.36, "at 36° from c": 2.37}, "birefringence_at_long_wavelengths": 0.02, "birefringence_at_589_nm": 0.015, "abbe_number": 10, "onset_of_direct_absorption_at_1_per_μm_eV": 3.12, "onset_above_band_gap_eV": 0.07, "onset_of_direct_absorption_at_10_per_μm_eV": 3.45, "direct_absorption_at_589_nm_per_μm": 0, "efficiency_of_an_ideal_solar_cell_0.5_μm_thick_by_direct_absorption_percent": 3.4}, "ground_state": {"method": "r²SCAN+U", "program": "dft", "energy_above_hull_meV_per_atom": 0, "magnetic_order": "antiferromagnetic"}, "notes_on_the_results": {"notes": ["Every transition is moved up by 0.95 eV, which makes the least direct gap 3.07 eV, as in HSE06. That is also its band gap, to within 0.02 eV.", "The transition across r²SCAN+U's least direct gap is weak: its Kane energy 2|p|²/m is 0.14 eV, as a mean over polarisations. The first transition at that point whose mean Kane energy is 1 eV or more lies 0.43 eV higher.", "Some polarisation reaches 1 per μm at 3.07 eV, and at 3.28 eV all of them do, a spread of 0.21 eV. The first polarisation lies along b and the last at 9° from c, 90° apart.", "Up to 10 eV, the mean ε₂, smoothed by 0.1 eV, has peaks of 5.5 at 3.7 eV and 5.2 at 4.9 eV.", "Sunlight (AM1.5G) offers 1.6 mA/cm² above the band gap of 3.05 eV, of which a film 500 nm thick on a mirror, with no reflection at its front, absorbs 1.3. With only the radiative loss of a perfect absorber with that gap, a film's efficiency would be 3.4%."]}, "run_times": {"this_property": ["HSE06 single point with band energies (56 atoms, 12 k-points, bands at 5 k-points, spin-polarised): 2.2 min on 32 vCPUs (AMD EPYC).", "r²SCAN+U single point with independent-particle optics (56 atoms, 72 k-points, 519 bands, k·p interpolation between the k-points, spin-polarised): 5.8 min on 16 vCPUs (AMD EPYC).", "r²SCAN+U single point with independent-particle optics (56 atoms, 72 k-points, 1 k-point for the optics, 195 empty bands, spin-polarised): 11 min on 16 vCPUs (AMD EPYC).", "Together these used 5.5 vCPU-hours."]}}